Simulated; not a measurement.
{"material": "Pa-3 PdAs₂(100) on Fd-3m LaNi₂(111)", "family": "joints between two conductors", "design": {"substrate": "LaNi2", "film": "PdAs2", "fit": 1}, "method": "One abrupt interface between two stoichiometric slabs in vacuum, at 0 K, with the film strained to the substrate. Indices are on the axes of each space group's standard setting. Each crystal was relaxed beforehand in r²SCAN+rVV10 in VASP. The learned potential PET-MAD ranked its faces and endings, and with D3 chose the arrangement, and but for magnetic metals and some other magnets set the film's thinning and inner displacements and each slab's far face, which DFT holds as they are. r²SCAN+rVV10 in our DFT code (PAW, 480 eV, dipole correction) relaxed up to 6 Å on each side of the interface, and the same atoms of each slab alone, for up to three pairs of endings. The values are those of the pair with the highest work of separation less the cost of its two cuts, which is the potential's less what the bare slabs gain in DFT.", "check_against_measurements": {"summary": "The works were compared with published values for 30 pairs. The 6 pairs of solid elements, whose values rest on estimated surface energies, were 0.27 J/m² off (root mean square), but the 24 of a metal on a carbide, nitride or boride, mostly measured as liquid drops and then raised by 28% (the median by which the solid metals' calculated surface energies exceed their liquids' measured surface tensions), were 1.3 J/m² too high on average, and their differences hardly beat predicting none (1.15 against 1.26 J/m²). The work functions of 41 faces, nearly all of elements, were 0.31 eV off, and 0.11 eV too low on average. Works between other compounds, and the distance, are unchecked. About a fifth of the library was added after this comparison: most of its magnets, ordered alloys and semimetals, every crystal of over 24 atoms, and those with Pr, Nd or a noble gas.", "properties": {"work of separation": {"bar": "missed, with an error in a change of 1.18 J/m², against a bar of 0.45 and 1.44 for predicting no change", "least_change_taken_as_resolved": "1.45 J/m²"}, "contact potential": {"bar": "missed, with an error in a change of 0.41 eV, against a bar of 0.30 and 0.82 for predicting no change", "least_change_taken_as_resolved": "0.45 eV"}}}, "warnings": ["Nothing tests how far the two crystals would react in time, or whether this interface could be grown. Other faces, endings or oxygen contents can give very different values."], "caution": "Some of these results are doubtful; see the notes after them.", "substrate": {"formula": "LaNi2", "space_group": "Fd-3m", "lattice_lengths_A": [7.277, 7.277, 7.277], "face": "(111)", "cells_in_the_ending": 1, "outer_planes_before_relaxing": "La, Ni₃ at 1.6 Å", "on_the_relaxed_bare_face": "each element's outermost atom lies at a depth of 0.0 Å for La and 1.6 Å for Ni", "bare_work_function_eV": 2.5}, "film": {"formula": "PdAs2", "space_group": "Pa-3", "lattice_lengths_A": [6.01, 6.01, 6.01], "face": "(100)", "cells_in_the_ending": 1, "outer_planes_before_relaxing": "As₂, Pd₂ at 0.7 Å, As₂ at 1.4 Å", "on_the_relaxed_bare_face": "each element's outermost atom lies at a depth of 0.0 Å for As and 0.1 Å for Pd", "note": "The lattice lengths are the unstrained crystal's, and the bare levels the strained film's.", "bare_work_function_eV": 4.84}, "fit": "3 cells of PdAs₂(100) on 5 of LaNi₂(111), with [011] along [1-21], in 114.6 Å² and 162 atoms; the film is strained by +4.9% and +0.9% in the plane and −1.5% along its normal", "values": {"work_of_separation_J_per_m2": 2.87, "shortest_distance_across_A": 2.24, "contact_potential_eV": 2.34}, "standard_errors": {}, "definitions": {"work_of_separation_J_per_m2": "The energy to part the interface into two relaxed slabs, with the film still strained.", "shortest_distance_across_A": "The shortest distance between an atom of the substrate and one of the film.", "contact_potential_eV": "The film's work function less the substrate's, on the bare faces that join."}, "search": ["the learned potential PET-MAD, with D3's dispersion, relaxed 32 placings of 2 pairs of endings, and has a work of separation of 2.91 J/m² for this one", "LaNi₂ ends, before relaxing and in one cell of its face, in La, Ni₃ at 1.6 Å", "PdAs₂ ends, before relaxing and in one cell of its face, in As₂, Pd₂ at 0.7 Å, As₂ at 1.4 Å"], "other_endings": ["in the same DFT with LaNi₂ ending in Ni, La at 0.5 Å, Ni₃ at 2.1 Å, which ranks 0.30 J/m² behind: contact potential +1.43 eV and work of separation 2.58 J/m², with a bare work function of 3.40 eV for LaNi₂ and As–Ni nearest across (its joined cell's furthest atom, of As, moved 1.36 Å; less sure, for a rearranged joined cell and a rearranged bare slab)"], "bonding": "shortest distance across 2.24 Å (As–Ni, the film's atom first); contacts within 1.17 times their covalent radii and 0.7 Å of both atoms' shortest: As–Ni 12.2 per nm² at 2.24–2.53 Å, Pd–La 9.6 per nm² at 2.80–3.52 Å, As–La 13.1 per nm² at 2.87–3.61 Å", "structure": {"cell_A": [[0.0, 8.912, 0.0], [-12.864, -4.456, 0.0], [0.0, 0.0, 35.84]], "symbols": "Ni La Ni Ni Ni La Ni La Ni Ni Ni La Ni La Ni Ni Ni La Ni La Ni Ni Ni La Ni La Ni Ni Ni La Ni La Ni Ni Ni La Ni La Ni Ni Ni La Ni La Ni Ni Ni La Ni La Ni Ni Ni La Ni La Ni Ni Ni La Ni La Ni Ni Ni La Ni La Ni Ni Ni La Ni La Ni Ni Ni La Ni La Ni Ni Ni La Ni La Ni Ni Ni La As As Pd Pd As As As As Pd Pd As As As As Pd Pd As As As As Pd Pd As As As As Pd Pd As As As As Pd Pd As As As As Pd Pd As As As As Pd Pd As As As As Pd Pd As As As As Pd Pd As As As As Pd Pd As As As As Pd Pd As As", "substrate_atoms": 90, "positions_from_the_learned_potential_A": [[-10.28, 2.98, 6.58], [-7.71, 1.48, 6.5], [-11.63, 3.74, 8.34], [-8.95, 3.74, 8.34], [-10.29, 1.42, 8.34], [-7.71, 1.48, 9.79], [-10.29, -0.0, 10.43], [-10.29, 2.96, 10.88], [-6.43, 0.74, 12.46], [-9.0, 0.74, 12.46], [-7.72, 2.97, 12.46], [-10.42, 3.03, 13.97], [-7.74, 1.52, 14.54], [-10.21, 0.06, 15.16], [-9.13, 2.3, 16.72], [-11.54, 2.15, 16.53], [-10.19, 4.45, 16.44], [-11.56, 4.01, 18.97], [-5.14, 2.98, 6.58], [-2.57, 1.48, 6.5], [-6.48, 3.74, 8.34], [-3.8, 3.74, 8.34], [-5.14, 1.42, 8.34], [-2.57, 1.48, 9.79], [-5.14, -0.0, 10.43], [-5.14, 2.96, 10.88], [-1.29, 0.74, 12.46], [-3.86, 0.74, 12.46], [-2.57, 2.97, 12.46], [-5.07, 3.01, 14.03], [-2.63, 1.5, 14.46], [-5.21, 0.02, 15.08], [-4.04, 2.22, 16.56], [-6.59, 2.27, 16.73], [-5.14, 4.66, 16.75], [-7.7, 5.2, 18.36], [-7.71, -1.48, 6.58], [-5.14, 5.94, 6.5], [-9.06, -0.72, 8.34], [-6.37, -0.72, 8.34], [-7.71, 5.88, 8.34], [-5.14, 5.93, 9.79], [-7.71, 4.45, 10.43], [-7.71, -1.49, 10.88], [-3.86, 5.2, 12.46], [-6.43, 5.2, 12.46], [-5.15, -1.49, 12.46], [-7.7, -1.52, 13.96], [-5.07, 5.94, 14.54], [-7.68, 4.35, 15.1], [-6.34, -2.1, 16.47], [-8.87, -2.18, 16.39], [-7.78, 0.01, 16.73], [-10.62, 0.01, 18.63], [-12.85, -1.48, 6.58], [-10.29, -2.98, 6.5], [-1.34, 3.74, 8.34], [-11.52, -0.72, 8.34], [-12.86, -3.03, 8.34], [-10.28, -2.98, 9.79], [-12.86, 4.45, 10.43], [-12.86, -1.49, 10.88], [-9.0, 5.2, 12.46], [-11.58, -3.71, 12.46], [-10.29, -1.49, 12.46], [-0.02, 2.96, 14.04], [-10.27, -2.98, 14.44], [-0.08, 0.06, 15.57], [-11.23, -2.3, 16.52], [-1.7, 2.3, 16.52], [-12.78, -0.07, 16.61], [-2.23, 4.16, 19.28], [-2.56, 7.43, 6.58], [-12.86, 1.48, 6.5], [-3.91, -0.72, 8.34], [-1.23, 8.2, 8.34], [-2.57, 5.88, 8.34], [-12.86, 1.48, 9.79], [-2.57, 4.45, 10.43], [-2.57, 7.42, 10.88], [-11.58, 0.74, 12.46], [-1.29, 5.2, 12.46], [-0.0, 7.43, 12.46], [-2.52, 7.43, 14.05], [-0.01, 5.9, 14.51], [-2.61, 4.54, 15.41], [-1.07, 6.49, 16.69], [-3.8, 6.72, 16.82], [-2.76, 0.14, 16.53], [-5.31, -0.04, 18.39], [-2.48, 0.76, 29.32], [-5.59, -0.42, 29.34], [-0.38, 6.28, 29.31], [-4.6, 6.22, 29.3], [-2.52, 7.27, 28.79], [-12.27, 3.98, 28.81], [-2.32, 1.02, 26.87], [-5.38, -0.22, 26.89], [-3.3, 3.28, 26.32], [-3.2, 7.64, 26.31], [-4.39, 5.45, 25.74], [-1.11, 6.46, 25.73], [-3.28, -0.27, 24.03], [-6.56, -1.26, 24.03], [-1.1, 5.44, 23.44], [-5.4, 5.44, 23.39], [-3.27, 6.59, 22.69], [-0.17, 7.72, 22.82], [-1.96, 1.14, 21.01], [-5.43, -0.12, 21.25], [-4.25, 2.19, 20.57], [-3.19, 7.72, 20.48], [-4.57, 5.98, 19.1], [-2.02, 7.74, 18.27], [-11.06, 0.76, 29.32], [-1.31, 4.03, 29.34], [-8.95, -2.63, 29.31], [-0.32, 1.77, 29.3], [-11.1, -1.65, 28.79], [-7.99, -0.48, 28.81], [-10.89, 1.02, 26.87], [-1.09, 4.23, 26.89], [-11.88, 3.28, 26.32], [-11.78, -1.27, 26.31], [-0.1, 0.99, 25.74], [-9.69, -2.45, 25.73], [-11.83, -0.27, 23.99], [-2.26, 3.22, 23.99], [-9.65, 5.36, 23.44], [-1.19, 1.0, 23.48], [-11.86, -2.48, 22.82], [-8.66, -1.23, 22.8], [-10.86, 1.64, 21.1], [-12.84, 0.15, 21.23], [-0.51, 6.95, 20.5], [-12.42, -2.21, 20.43], [-0.04, 2.42, 17.99], [-9.85, -2.48, 19.99], [-6.77, 5.21, 29.32], [-9.88, 4.03, 29.34], [-4.66, 1.82, 29.31], [-8.89, 1.77, 29.3], [-6.81, 2.81, 28.79], [-3.7, 3.98, 28.81], [-6.61, 5.48, 26.87], [-9.67, 4.23, 26.89], [-7.59, -1.18, 26.32], [-7.49, 3.18, 26.31], [-8.68, 0.99, 25.74], [-5.4, 2.01, 25.73], [-7.52, 4.17, 24.02], [-10.86, 3.2, 24.02], [-5.41, 0.96, 23.48], [-9.72, 1.03, 23.4], [-7.53, 2.1, 22.69], [-4.34, 3.2, 22.77], [-6.28, 5.51, 21.0], [-9.35, 4.26, 21.12], [-7.65, -1.29, 20.57], [-7.12, 3.16, 20.44], [-8.01, 1.58, 18.54], [-5.17, 3.07, 18.41]], "relaxed_positions_A": [[-10.28, 2.98, 6.58], [-7.71, 1.48, 6.5], [-11.63, 3.74, 8.34], [-8.95, 3.74, 8.34], [-10.29, 1.42, 8.34], [-7.71, 1.48, 9.79], [-10.29, -0.0, 10.43], [-10.29, 2.96, 10.88], [-6.43, 0.74, 12.46], [-9.0, 0.74, 12.46], [-7.72, 2.97, 12.46], [-10.49, 3.09, 14.0], [-7.75, 1.54, 14.53], [-10.24, 0.09, 15.14], [-9.12, 2.34, 16.64], [-11.55, 2.18, 16.61], [-10.19, 4.52, 16.52], [-11.37, 3.81, 19.43], [-5.14, 2.98, 6.58], [-2.57, 1.48, 6.5], [-6.48, 3.74, 8.34], [-3.8, 3.74, 8.34], [-5.14, 1.42, 8.34], [-2.57, 1.48, 9.79], [-5.14, -0.0, 10.43], [-5.14, 2.96, 10.88], [-1.29, 0.74, 12.46], [-3.86, 0.74, 12.46], [-2.57, 2.97, 12.46], [-5.09, 3.04, 14.02], [-2.62, 1.51, 14.5], [-5.2, 0.03, 15.07], [-4.03, 2.17, 16.5], [-6.56, 2.29, 16.76], [-5.18, 4.6, 16.8], [-7.68, 4.95, 18.48], [-7.71, -1.48, 6.58], [-5.14, 5.94, 6.5], [-9.06, -0.72, 8.34], [-6.37, -0.72, 8.34], [-7.71, 5.88, 8.34], [-5.14, 5.93, 9.79], [-7.71, 4.45, 10.43], [-7.71, -1.49, 10.88], [-3.86, 5.2, 12.46], [-6.43, 5.2, 12.46], [-5.15, -1.49, 12.46], [-7.71, -1.53, 13.99], [-5.05, 5.96, 14.53], [-7.72, 4.37, 15.13], [-6.38, -2.18, 16.48], [-8.86, -2.2, 16.44], [-7.81, 0.06, 16.63], [-10.4, -0.07, 18.67], [-12.85, -1.48, 6.58], [-10.29, -2.98, 6.5], [-1.34, 3.74, 8.34], [-11.52, -0.72, 8.34], [-12.86, -3.03, 8.34], [-10.28, -2.98, 9.79], [-12.86, 4.45, 10.43], [-12.86, -1.49, 10.88], [-9.0, 5.2, 12.46], [-11.58, -3.71, 12.46], [-10.29, -1.49, 12.46], [-0.03, 2.88, 14.09], [-10.28, -2.94, 14.47], [-0.06, 0.05, 15.93], [-11.2, -2.23, 16.58], [-1.69, 2.26, 16.62], [-12.76, -0.05, 16.66], [-2.18, 4.19, 19.46], [-2.56, 7.43, 6.58], [-12.86, 1.48, 6.5], [-3.91, -0.72, 8.34], [-1.23, 8.2, 8.34], [-2.57, 5.88, 8.34], [-12.86, 1.48, 9.79], [-2.57, 4.45, 10.43], [-2.57, 7.42, 10.88], [-11.58, 0.74, 12.46], [-1.29, 5.2, 12.46], [0.0, 7.43, 12.46], [-2.43, 7.49, 14.06], [-0.02, 5.89, 14.55], [-2.59, 4.54, 15.39], [-1.09, 6.47, 16.76], [-3.86, 6.71, 16.7], [-2.79, 0.14, 16.59], [-5.56, -0.16, 18.41], [-2.47, 0.74, 29.42], [-5.58, -0.44, 29.44], [-0.36, 6.26, 29.41], [-4.59, 6.21, 29.39], [-2.51, 7.25, 28.89], [-12.26, 3.96, 28.91], [-2.3, 1.01, 26.97], [-5.37, -0.24, 26.99], [-3.29, 3.26, 26.42], [-3.19, 7.63, 26.41], [-4.37, 5.43, 25.84], [-1.1, 6.45, 25.83], [-3.28, -0.34, 24.06], [-6.56, -1.32, 24.12], [-1.09, 5.42, 23.51], [-5.43, 5.37, 23.48], [-3.32, 6.52, 22.67], [-0.2, 7.69, 22.9], [-1.61, 1.01, 21.07], [-5.72, 0.05, 21.28], [-3.82, 1.98, 20.6], [-3.59, 7.9, 20.56], [-4.56, 5.91, 18.84], [-2.29, 7.61, 18.3], [-11.04, 0.74, 29.42], [-1.29, 4.02, 29.44], [-8.94, -2.65, 29.41], [-0.3, 1.75, 29.39], [-11.09, -1.66, 28.89], [-7.97, -0.49, 28.91], [-10.88, 1.01, 26.97], [-1.08, 4.22, 26.99], [-11.86, 3.26, 26.42], [-11.76, -1.29, 26.41], [-0.09, 0.98, 25.84], [-9.67, -2.46, 25.83], [-11.83, -0.27, 24.1], [-2.26, 3.19, 24.05], [-9.68, 5.38, 23.58], [-1.15, 0.97, 23.6], [-11.87, -2.42, 22.89], [-8.67, -1.25, 22.91], [-10.54, 1.44, 21.23], [-12.8, 0.62, 21.15], [-0.94, 7.42, 20.53], [-12.33, -2.05, 20.53], [-0.0, 2.49, 18.08], [-9.86, -2.53, 20.05], [-6.76, 5.2, 29.42], [-9.87, 4.02, 29.44], [-4.65, 1.81, 29.41], [-8.88, 1.75, 29.39], [-6.8, 2.8, 28.89], [-3.68, 3.96, 28.91], [-6.59, 5.46, 26.97], [-9.65, 4.22, 26.99], [-7.57, -1.19, 26.42], [-7.47, 3.17, 26.41], [-8.66, 0.98, 25.84], [-5.39, 1.99, 25.83], [-7.53, 4.14, 24.12], [-10.87, 3.18, 24.05], [-5.44, 0.9, 23.59], [-9.68, 0.98, 23.54], [-7.53, 2.07, 22.79], [-4.33, 3.1, 22.76], [-6.54, 5.2, 21.19], [-8.96, 4.45, 21.38], [-7.69, -1.37, 20.66], [-6.51, 2.53, 20.46], [-8.05, 1.72, 18.54], [-4.98, 2.94, 18.42]], "largest_force_eV_per_A": 0.049}, "notes_on_the_results": {"warnings": ["The joined cell has rearranged, moving an atom of La in LaNi₂ by 2.0 Å and an atom of As in PdAs₂ by 2.3 Å, and another search could end elsewhere.", "The crystals have begun to react or mix, and the values include that. These atoms have lost at least half of their shortest bonds to their own crystal, and are bonded to the other: 1 La of LaNi₂ (from Ni to As), 1 As of PdAs₂ (from Pd to La), 1 As of PdAs₂ (from As to Ni) and 1 As of PdAs₂ (from Pd to Ni).", "Alone, the slab of PdAs₂ has rearranged, moving an atom of As by 1.4 Å. Its bare levels are that slab's, and the work is measured against it.", "In the joined cell, through much of the slab of PdAs₂, some distances between neighbours have changed by about 0.5 Å beyond any strain, so it may no longer have the structure that is named."]}, "run_times": ["structure search with the learned potential PET-MAD and D3 (162 atoms): 488 s on 16 vCPUs (AMD EPYC).", "r²SCAN+rVV10 relaxation of a slab in our DFT code, 3 runs (72 to 162 atoms): 161 to 1,046 s each on 16 vCPUs (AMD EPYC, Intel Xeon).", "r²SCAN+rVV10 single point of a slab in our DFT code, 2 runs (162 atoms): 657 to 795 s each on 60 vCPUs (Intel Xeon).", "r²SCAN+rVV10 relaxation of a slab in our DFT code, 2 runs (90 atoms): 1,331 to 1,859 s each on 16 vCPUs (Intel Xeon).", "r²SCAN+rVV10 single point of a slab in our DFT code, 2 runs (90 atoms): 1,414 to 1,990 s each on 16 vCPUs (Intel Xeon).", "r²SCAN+rVV10 single point of a slab in our DFT code (72 atoms): 226 s on 16 vCPUs (Intel Xeon)."]}